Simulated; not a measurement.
{"formula": "ZrPtPb", "space_group": "F-43m", "property": "band gap", "method": {"name": "HSE06, without phonons or spin–orbit coupling, but for the values that name the coupling", "program": "dft", "known_error": "In our tests on nine compounds of Pd, Pt or Ir without moments, none an oxide, fluoride or chloride, HSE06 missed the measured gap by 0.3 eV on average, either way."}, "notes": ["The change that spin–orbit coupling makes to the gap is from HSE06 made self-consistent with it."], "structure": {"cell": {"a": 6.464}, "sites": [["Zr", "4a", 0, 0, 0], ["Pt", "4c", 0.25, 0.25, 0.25], ["Pb", "4b", 0.5, 0.5, 0.5]], "relaxed_in": "r²SCAN", "starting_structure": "a calculated one from the Alexandria database"}, "values": {"band_gap_eV": 1.1, "gap_type": "indirect", "valence_top_at": "Γ", "conduction_bottom_at": "X", "least_direct_gap_eV": 2.04, "least_direct_gap_at": "X", "band_gap_with_spin_orbit_eV": 0.97, "least_direct_gap_with_spin_orbit_eV": 1.97}, "ground_state": {"method": "r²SCAN", "program": "dft", "energy_above_hull_meV_per_atom": 0, "band_gap_eV": 0.95, "band_gap_with_spin_orbit_eV": 0.81, "magnetic_order": "none"}, "run_times": {"this_property": ["HSE06 single point (3 atoms, 6×6×6 k-mesh): 10 s on 16 vCPUs (Intel Xeon).", "HSE06 single point with band energies (3 atoms, 4×4×4 k-mesh, bands at 1 k-point): 6 s on 16 vCPUs (Intel Xeon).", "HSE06+SOC single point with band energies (3 atoms, 4×4×4 k-mesh, bands at 1 k-point): 12 s on 16 vCPUs (AMD EPYC).", "Together these used 7.5 vCPU-minutes."]}}